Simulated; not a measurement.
{"formula": "SrLaAlO4", "space_group": "I4mm", "property": "Raman spectrum", "method": {"name": "harmonic modes at Γ, from force constants, Born charges and Raman tensors by perturbation theory in r²SCAN, with Placzek's formula for a powder's areas at 532 nm and 300 K, off resonance", "program": "The DFT code, with our own scripts for the modes, their symmetries and their areas", "known_error": "In our tests on 40 insulators, half of 110 measured Raman lines were met within 1.4%, and nine in ten within 7%; the line of largest area was the one that is measured strongest in 8 of 10 crystals (whose spectra we took from memory), and no efficiency was set against a measured one."}, "notes": ["Strongest means of largest area. Widths aren't calculated, and a narrow line may stand taller.", "Only a few kinds of bond are examined in naming a mode's motion, so it may also stretch others.", "Stability away from Γ wasn't calculated.", "The remaining notes are on the crystal's structure and ground state.", "The gap in r²SCAN is typically 20 to 30% too narrow, by our tests."], "caution": "Some of these results are doubtful; see the notes after them.", "values": {"lines_allowed_by_symmetry": 12, "strongest_line_cm-1": 469, "strongest_line_percent_of_area": 30, "strongest_line_efficiency_1e-9_per_cm_per_sr": 32, "total_efficiency_1e-9_per_cm_per_sr": 100, "lines": [{"frequency_cm-1": 123, "symmetry": "E", "area_percent_of_strongest": 3, "kinetic_energy_and_motion": "La 49%, Sr 46%"}, {"frequency_cm-1": 193, "symmetry": "E", "area_percent_of_strongest": 2, "kinetic_energy_and_motion": "O 60%, Sr 26%"}, {"frequency_cm-1": 226, "symmetry": "A1", "area_percent_of_strongest": 87, "kinetic_energy_and_motion": "Sr 61%, La 37%"}, {"frequency_cm-1": 247, "symmetry": "A1", "area_percent_of_strongest": 28, "kinetic_energy_and_motion": "O 52%, Al 20%, La 18%"}, {"frequency_cm-1": 298, "symmetry": "E", "area_percent_of_strongest": 53, "kinetic_energy_and_motion": "O 93%"}, {"frequency_cm-1": 312, "symmetry": "E", "area_percent_of_strongest": 4, "kinetic_energy_and_motion": "O 91%"}, {"frequency_cm-1": 317, "symmetry": "A1", "area_percent_of_strongest": 7, "kinetic_energy_and_motion": "Al 57%, O 43%; stretches Al–O"}, {"frequency_cm-1": 357, "symmetry": "B1", "area_percent_of_strongest": 15, "kinetic_energy_and_motion": "O 100%"}, {"frequency_cm-1": 442, "symmetry": "E", "area_percent_of_strongest": 5, "kinetic_energy_and_motion": "Al 56%, O 44%"}, {"frequency_cm-1": 469, "symmetry": "A1", "area_percent_of_strongest": 100, "kinetic_energy_and_motion": "O 93%; stretches Al–O"}, {"frequency_cm-1": 574, "symmetry": "A1", "area_percent_of_strongest": 26, "kinetic_energy_and_motion": "O 90%"}, {"frequency_cm-1": 659, "symmetry": "E", "area_percent_of_strongest": "<1", "kinetic_energy_and_motion": "O 89%; stretches Al–O"}], "optical_modes_by_where_symmetry_allows_them": {"Raman": "B1", "Raman and infrared": "5A1 + 6E"}, "mean_electronic_permittivity": 4.01}, "measured": ["Measured on SrLaAlO4 (tetragonal, I4/mmm): electronic permittivity 4.2 (along c, infrared reflectance)."], "structure": {"cell": {"a": 3.766, "c": 12.512}, "sites": [["Sr", "2a", 0, 0, 0], ["La", "2a", 0, 0, 0.2838], ["Al", "2a", 0, 0, 0.6365], ["O", "2a", 0, 0, 0.4795], ["O", "2a", 0, 0, 0.8028], ["O", "4b", 0, 0.5, 0.1461]], "relaxed_in": "r²SCAN", "starting_structure": "a calculated one from the Materials Project"}, "ground_state": {"method": "r²SCAN", "program": "dft", "energy_above_hull_meV_per_atom": 5, "magnetic_order": "none"}, "notes_on_the_results": {"notes": ["The line at 226 cm⁻¹ is 87% as strong as the strongest, so a small error could make them change places.", "In the vibration at 469 cm⁻¹, with the largest move of an atom taken as 0.1 Å, the first-order changes of length include 0.00 to +0.12 Å for Al–O (1.89 to 2.08 Å long, and changing most at 1.96), −0.09 to +0.01 Å for La–O (2.45 to 2.67 Å long, and changing most at 2.45) and −0.10 to +0.01 Å for Sr–O (2.47 to 2.68 Å long, and changing most at 2.47).", "For the three strongest lines, the sites with at least 15% of the kinetic energy are: O2 (49%) and O1 (44%) in the A1 line at 469 cm⁻¹; Sr (61%) and La (37%) in the A1 line at 226 cm⁻¹; O2 (51%) and O1 (34%) in the E line at 298 cm⁻¹. An element's sites are numbered in the structure's order.", "Polar modes are given at their transverse frequencies, with only the Raman area that is scattered within about 15 cm⁻¹ of those. Their longitudinal and oblique waves scatter at other frequencies, up to 714 cm⁻¹, and are left out of the lines, the total and the shares.", "The remaining notes are on the crystal's structure and ground state.", "The crystal lies 5 meV per atom above another structure of this formula, one from our own calculations in space group C2/m."]}, "run_times": {"this_property": ["r²SCAN DFPT Γ-point phonons, permittivity and Born charges with their ground state (7 atoms, 100 k-points, further k-points of its own for the field's response): 26 s on 4 vCPUs (AMD EPYC).", "r²SCAN DFPT Raman tensors and χ⁽²⁾ with their ground state (7 atoms, 4×4×4 k-mesh, 6×6×6 k-mesh for the density and further k-points of its own for the field's response): 13 s on 16 vCPUs (AMD EPYC).", "Together these used 5.2 vCPU-minutes."]}}